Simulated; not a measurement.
{"formula": "LaHfFe10", "space_group": "Pmmm", "property": "Bader charges", "method": {"name": "r²SCAN, with Bader's analysis of the density", "program": "our DFT code", "known_error": "In our tests on over 100 crystals, our DFT code's and VASP's mean charges of an element differed by 0.01 e in the median, and by about 0.3 e at most, in perchlorates, where our DFT code's match a calculation with all the electrons."}, "notes": ["Sites are numbered by element in the order of the structure's list, and are given only where an element's atoms differ by 0.05 e or more.", "A Bader charge is not an oxidation state: in a salt it's usually smaller, and in an alloy it also counts how the atoms share the space.", "Our own script averages the atoms' charges, and gives any maximum of the density on a bond between two like atoms of a non-metal or metalloid to those atoms.", "Electrons between the atoms, as in an electride, count as an atom's unless the density has a maximum there.", "The values leave out spin–orbit coupling.", "The remaining notes are on the crystal's structure and ground state.", "r²SCAN puts the magnetic metals Cr, Fe and Co too low in energy beside many of their compounds, so one that has been made can seem unstable, most of all where that element is among its competing phases.", "r²SCAN can give a metal moments that are too large, or that the real one lacks, and can choose the wrong order."], "values": {"mean_charges_e": {"La": 1.28, "Hf": 1.61, "Fe": -0.29}, "charges_of_unlike_sites_e": {"Fe1": -0.27, "Fe2": -0.24, "Fe3": -0.33, "Fe4": -0.35, "Fe5": -0.26}, "mean_basin_volumes_Å3": {"La": 20.4, "Hf": 15.0, "Fe": 14.1}}, "structure": {"cell": {"a": 4.004, "b": 4.992, "c": 8.802}, "sites": [["La", "1a", 0, 0, 0], ["Hf", "1g", 0, 0.5, 0.5], ["Fe", "1d", 0.5, 0, 0.5], ["Fe", "1f", 0.5, 0.5, 0], ["Fe", "2q", 0, 0, 0.3418], ["Fe", "2r", 0, 0.5, 0.1779], ["Fe", "4v", 0.5, 0.2562, 0.2645]], "relaxed_in": "r²SCAN", "starting_structure": "a guess, made by putting other elements into a structure that a learned potential had relaxed, and scaling its cell"}, "ground_state": {"method": "r²SCAN", "program": "our DFT code", "energy_above_hull_meV_per_atom": 135, "magnetic_order": "ferrimagnetic"}, "run_times": {"this_property": ["Our DFT code, r²SCAN single point with Bader charges (12 atoms, 504 k-points, spin-polarised): 1.9 min on 16 vCPUs (Intel Xeon)."]}}